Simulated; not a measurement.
{"formula": "Cs2AuBr4", "space_group": "P4/mmm", "property": "orbital make-up of the electronic states", "method": {"name": "r²SCAN+rVV10, with Löwdin's projections of the states", "program": "our DFT code", "known_error": "In our tests on 61 crystals, our DFT code and VASP agreed within 0.05 eV on a centre and 1 point on a share nine times in ten, but another choice of orbitals often changes a share by 10 to 60% of itself, and typically moves a centre by 0.1 eV, or by 0.3 for an early metal's d and 0.7 for a metal's p."}, "notes": ["Our DFT code projects the states on free atoms' orbitals, made orthogonal by Löwdin's method, and our own script averages over energy, so counts and shares are approximate.", "A shell's centre is the mean energy of the middle 80% of its filled states, over all its element's atoms, and its marks are the means around their 10% and 90% points. Its count includes its share of the bonds, so a formally empty shell has one too.", "Energies are from the valence-band top, and states are counted down to −12 eV, or −17 for Cs 5p and Br 4p. A shell may have gaps between its marks, so its centre is a mean and needn't be a level. Weight in a distant band can pull a mark far out, and the centre too.", "The shares of the highest filled and the lowest empty state are means over any states that are degenerate with them. Those within 0.3 eV can differ, since a flatter band nearby can outweigh that state.", "The rest of the states lies in shells that aren't named, such as most elements' outer s, or in no orbital, as between the atoms. Most metals' empty p shells aren't projected on, so their neighbours' counts and shares take in part of that weight.", "The empty d shell of Cs isn't projected on, so the other atoms' shares take in part of that weight.", "These states are calculated without spin–orbit coupling, which would split Au 5d, Br 4p and Cs 5p.", "The remaining notes are on the crystal's structure and ground state.", "Without a U, the gap in r²SCAN+rVV10 of a compound with moments on an open d shell can be several times too narrow.", "r²SCAN+rVV10 can choose the wrong magnetic order, or give one to a crystal that really has none."], "caution": "The crystal's structure or ground state is in some doubt; see the notes after the results.", "values": {"filled_shells": {"Cs 5p": {"electrons_per_atom": 6.0, "centre_eV": -7.78, "lower_mark_eV": -7.9, "upper_mark_eV": -7.6}, "Au 5d": {"electrons_per_atom": 9.5, "centre_eV": -3.77, "lower_mark_eV": -5.2, "upper_mark_eV": -1.8}, "Br 4p": {"electrons_per_atom": 5.5, "centre_eV": -2.47, "lower_mark_eV": -4.6, "upper_mark_eV": -1.6}}, "shares_within_0.3_eV_of_the_valence_band_top_percent": {"Br 4p": 68, "Au 5d": 30, "the rest": 3}, "shares_within_0.3_eV_of_the_conduction_band_bottom_percent": {"Br 4p": 63, "Au 5d": 34, "the rest": 3}, "shares_of_the_highest_filled_state_percent": {"Br 4p": 69, "Au 5d": 29, "the rest": 2}, "shares_of_the_lowest_empty_state_percent": {"Br 4p": 62, "Au 5d": 35, "the rest": 3}}, "structure": {"cell": {"a": 7.795, "c": 4.754}, "sites": [["Cs", "2e", 0, 0.5, 0.5], ["Au", "1a", 0, 0, 0], ["Br", "4j", 0.234, 0.234, 0]], "relaxed_in": "r²SCAN+rVV10", "starting_structure": "a calculated one from the Alexandria database"}, "ground_state": {"method": "r²SCAN+rVV10", "program": "our DFT code", "energy_above_hull_meV_per_atom": 76, "magnetic_order": "antiferromagnetic"}, "notes_on_the_results": {"notes": ["The highest energy at which Cs 5p holds most of the states is −7.57 eV, and the next band begins 1.95 eV above that.", "The remaining notes are on the crystal's structure and ground state.", "Learned potentials relaxed some other structures of this formula and put them higher, and DFT didn't calculate them, so one may still be lower."]}, "run_times": {"this_property": ["Our DFT code, r²SCAN+rVV10 single point with density of states (14 atoms, 4×4×4 k-mesh, 8×8×8 k-mesh for the density of states, spin-polarised): 1.7 min on 16 vCPUs (Intel Xeon)."]}}